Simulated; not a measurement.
{"formula": "CdSc2S4", "space_group": "Fd-3m", "property": "relaxed structure and ground state", "method": {"name": "r²SCAN+rVV10", "program": "dft", "in_general": "The crystal is relaxed with density functional theory in a plane-wave PAW code, using r²SCAN+rVV10, with spin. That is r²SCAN, a meta-GGA functional, with the nonlocal rVV10 term for dispersion forces. DFT starts from a learned potential's guess (PET-MAD or PET-OMat) where that lies near the starting structure, and from the starting structure too where the guess goes far. A few collinear magnetic orders are tried wherever a moment survives, and the relaxation keeps the starting symmetry unless such an order lowers it. All this is at 0 K, for perfectly ordered crystals, without zero-point energy, spin–orbit coupling or a Hubbard U."}, "structure": {"origin_choice": 2, "cell": {"a": 10.736}, "sites": [["Cd", "8a", 0.125, 0.125, 0.125], ["Sc", "16d", 0.5, 0.5, 0.5], ["S", "32e", 0.2601, 0.2601, 0.2601]], "relaxed_in": "r²SCAN+rVV10", "starting_structure": "a calculated one from the Materials Project", "before_relaxation": {"space_group": "Fd-3m", "origin_choice": 2, "cell": {"a": 10.79}, "sites": [["Cd", "8a", 0.125, 0.125, 0.125], ["Sc", "16d", 0.5, 0.5, 0.5], ["S", "32e", 0.2603, 0.2603, 0.2603]]}}, "values": {"volume_Å3_per_atom": 22.1, "density_g_per_cm3": 3.55, "formation_energy_eV_per_atom": -1.828, "cohesive_energy_eV_per_atom": 4.98, "band_gap_eV": 1.33, "least_direct_gap_eV": 1.33, "magnetic_order": "none"}, "notes_on_the_results": {"notes": ["Relaxed CdSc₂S₄: space group Fd-3m, 14 atoms in the primitive cell, 22.10 Å³ per atom, 3.55 g/cm³", "Neighbours: Cd has 4 S at 2.51 Å [CdS₄ tetrahedron]. Sc has 6 S at 2.58 Å [ScS₆ octahedron, angles 85 to 95°]. S has 1 Cd at 2.51 Å and 3 Sc at 2.58 Å. The shortest Sc–Sc distance is 3.80 Å.", "Formation energy: −1.828 eV per atom, from hcp Cd (space group P6_3/mmc), hcp Sc (space group P6_3/mmc, ferromagnetic in r²SCAN+rVV10, unlike the real metal; the moments lower it by about 40 meV per atom) and orthorhombic S₈ (space group Fddd).", "Magnetism: no moments survive from a start with parallel spins.", "Band gap (r²SCAN+rVV10): 1.33 eV, direct, at Γ."]}, "run_times": {"this_calculation": ["r²SCAN+rVV10 single point, 2 runs (14 atoms): 8 s (5×5×5 k-mesh) and 12 s (3×3×3 k-mesh, spin-polarised) on 4 vCPUs (AMD EPYC).", "r²SCAN+rVV10 relaxation (14 atoms, 3×3×3 k-mesh, 4 steps): 15 s on 4 vCPUs (AMD EPYC).", "r²SCAN+rVV10 single point with band energies, 2 runs (14 atoms, 3×3×3 k-mesh): 10 s (bands at 2 k-points) and 18 s (bands at 20 k-points) on 4 vCPUs (AMD EPYC).", "Together these used 4.2 vCPU-minutes."]}}